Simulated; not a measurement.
{"formula": "C10H18O4", "space_group": "P-1", "property": "orbital make-up of the electronic states", "method": {"name": "r²SCAN+rVV10, with Löwdin's projections of the states", "program": "our DFT code", "known_error": "In our tests on 61 crystals, our DFT code and VASP agreed within 0.05 eV on a centre and 1 point on a share nine times in ten, but another choice of orbitals often changes a share by 10 to 60% of itself, and typically moves a centre by 0.1 eV, or by 0.3 for an early metal's d and 0.7 for a metal's p."}, "notes": ["Our DFT code projects the states on free atoms' orbitals, made orthogonal by Löwdin's method, and our own script averages over energy, so counts and shares are approximate.", "A shell's centre is the mean energy of the middle 80% of its filled states, over all its element's atoms, and its marks are the means around their 10% and 90% points. Its count includes its share of the bonds, so a formally empty shell has one too.", "What a shell has below the lowest energy that is counted, as in the 2s bands of N, O and F, is left out, so its count can be short.", "Energies are from the valence-band top, and states are counted down to −12 eV. A shell may have gaps between its marks, so its centre is a mean and needn't be a level. Weight in a distant band can pull a mark far out, and the centre too.", "The shares of the highest filled and the lowest empty state are means over any states that are degenerate with them. Those within 0.3 eV can differ, since a flatter band nearby can outweigh that state.", "The rest of the states lies in shells that aren't named, such as most elements' outer s, or in no orbital, as between the atoms.", "The remaining notes are on the crystal's structure and ground state.", "In a crystal of molecules, the gap in r²SCAN+rVV10 was typically 35 to 45% narrower than by G₀W₀ in our tests."], "structure": {"cell": {"a": 4.265, "b": 4.506, "c": 13.948, "alpha": 80.44, "beta": 81.41, "gamma": 79.17}, "sites": [["C", "2i", 0.0365, 0.3544, 0.1731], ["C", "2i", 0.0591, 0.8783, 0.7402], ["C", "2i", 0.1038, 0.6014, 0.5158], ["C", "2i", 0.233, 0.2019, 0.0887], ["C", "2i", 0.2635, 0.744, 0.6549], ["H", "2i", 0.1027, 0.0443, 0.0655], ["H", "2i", 0.1535, 0.9726, 0.2862], ["H", "2i", 0.1815, 0.5004, 0.8518], ["H", "2i", 0.1733, 0.5066, 0.1965], ["H", "2i", 0.1989, 0.0279, 0.7638], ["H", "2i", 0.2895, 0.3685, 0.0251], ["H", "2i", 0.3463, 0.9193, 0.5986], ["H", "2i", 0.4604, 0.0693, 0.1103], ["H", "2i", 0.4724, 0.5804, 0.6772], ["O", "2i", 0.0755, 0.5722, 0.6123], ["O", "2i", 0.2649, 0.7603, 0.4582]], "relaxed_in": "r²SCAN+rVV10", "starting_structure": "a measured one from the Crystallography Open Database"}, "values": {"filled_shells": {"C 2p": {"electrons_per_atom": 2.8, "centre_eV": -4.15, "lower_mark_eV": -8.3, "upper_mark_eV": -1.7}, "H 1s": {"electrons_per_atom": 0.7, "centre_eV": -4.25, "lower_mark_eV": -9.4, "upper_mark_eV": -1.6}, "O 2p": {"electrons_per_atom": 4.4, "centre_eV": -3.53, "lower_mark_eV": -7.5, "upper_mark_eV": -0.6}}, "shares_within_0.3_eV_of_the_valence_band_top_percent": {"O 2p": 88, "C 2p": 6, "H 1s": 1, "the rest": 5}, "shares_within_0.3_eV_of_the_conduction_band_bottom_percent": {"O 2p": 47, "C 2p": 47, "H 1s": 2, "the rest": 4}, "shares_of_the_highest_filled_state_percent": {"O 2p": 89, "C 2p": 5, "H 1s": 1, "the rest": 4}, "shares_of_the_lowest_empty_state_percent": {"O 2p": 48, "C 2p": 47, "H 1s": 2, "the rest": 3}}, "ground_state": {"method": "r²SCAN+rVV10", "program": "our DFT code", "energy_above_hull_meV_per_atom": 134, "magnetic_order": "none"}, "notes_on_the_results": {"notes": ["The remaining notes are on the crystal's structure and ground state.", "Its volume ends 5% smaller than in the measured structure from which it began. The calculation leaves out thermal and zero-point expansion."]}, "run_times": {"this_property": ["Our DFT code, r²SCAN+rVV10 single point with density of states (32 atoms, 108 k-points, 676-point k-mesh for the density of states): 25 s on 16 vCPUs (AMD EPYC)."]}}